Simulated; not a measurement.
{"formula": "Mg2MnAl3S8", "space_group": "R-3m", "property": "plasma frequency and Fermi velocity", "method": {"name": "r²SCAN", "program": "The DFT code and BoltzTraP2 26.3.1", "known_error": "In our tests on 28 metals, its plasma frequencies missed the measured ones by 13% in the median and were mostly too high, most of all in the magnets Fe and FeSn, at 1.7 and 2.6 times the measured."}, "notes": ["BoltzTraP2 interpolated the bands from 231 irreducible k-points. The sums over the Fermi surface are at 300 K, without spin–orbit coupling. The plasma frequency is Drude's, unscreened. All electrons are taken to have one mean free path λ, which isn't calculated. Correlations that make electrons heavier are left out.", "These are the figures of the magnetic order that is given, and can change much with that order.", "The remaining notes are on the crystal's structure and ground state.", "Without a U, r²SCAN can turn an insulating sulfide or selenide with moments into a metal, as r²SCAN did GaV₄S₈ in our tests, though most such metals had no gap in HSE06 either.", "r²SCAN can give a metal moments that are too large, or that the real one lacks, and can choose the wrong order."], "caution": "The crystal's structure or ground state is in some doubt; see the notes after the results.", "values": {"plasma_frequency_eV": 1.14, "rms_fermi_velocity_1e5_m_per_s": 2.67, "resistivity_times_mean_free_path_1e-16_ohm_m2": 108, "lowest_plasma_frequency_eV": 0.93, "highest_plasma_frequency_eV": 1.48, "resistivity_times_mean_free_path_along_best_axis_1e-16_ohm_m2": 68.1, "resistivity_times_mean_free_path_along_worst_axis_1e-16_ohm_m2": 152, "spin_polarisation_of_current_percent": 100}, "structure": {"cell": {"a": 7.204, "c": 17.741}, "sites": [["Mg", "6c", 0, 0, 0.3749], ["Mn", "3a", 0, 0, 0], ["Al", "9d", 0.5, 0, 0.5], ["S", "6c", 0, 0, 0.2385], ["S", "18h", 0.1519, 0.8481, 0.0892]], "relaxed_in": "r²SCAN", "starting_structure": "a calculated one from the Materials Project"}, "ground_state": {"method": "r²SCAN", "program": "dft", "energy_above_hull_meV_per_atom": 31, "magnetic_order": "ferromagnetic"}, "notes_on_the_results": {"notes": ["The plasma frequency is 0.93 eV in the ab plane and 1.48 along c, with a root mean square of 1.14.", "The resistivity times λ is 152 × 10⁻¹⁶ Ω m² in the ab plane and 68.1 along c, with a harmonic mean of 108.", "The mean plasma frequency is 1.14 eV for the majority spin and 0.00 eV for the minority spin, which add in squares. In these sums the two spins have 0.13 and 0.00 states per eV and atom. With one relaxation time, the current's spin polarisation is 100%, in favour of the majority spin.", "The remaining notes are on the crystal's structure and ground state.", "The Mn ions lie on a symmetry axis and, by a rough count from the net moment, may have their d level partly filled, and no run started from a Jahn–Teller distortion that alternates from ion to ion. So r²SCAN could have missed a gap that needs such a distortion, or an order of the orbitals or charges.", "The ground state's Fermi level lies about 0.4 eV below a gap of about 0.9 eV, with 1 hole between them for every 14 atoms."]}, "run_times": {"this_property": ["r²SCAN single point with band energies, 5 runs (14 atoms, 8×8×8 k-mesh, spin-polarised): from 16 s (bands at 44 k-points) to 33 s (bands at 320 k-points) on 16 vCPUs (AMD EPYC), summing to 2.0 min.", "BoltzTraP2, band interpolation and Boltzmann transport, 3 runs (14 atoms, 2 bands): from 2 s (44 irreducible k-points) to 3 s (231 irreducible k-points) on 4 vCPUs (Intel Xeon), summing to 8 s.", "Together these used 33 vCPU-minutes."]}}